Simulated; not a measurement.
{"formula": "Ho2Zn(SO4)2(TeO3)2", "space_group": "P-1", "property": "lattice thermal conductivity", "of": {"temperature_K": 600}, "method": {"name": "the phonons' Boltzmann equation with three-phonon, four-phonon and isotope scattering, and wave-like tunnelling between branches, on forces from r²SCAN", "program": "Our DFT code, phono3py 4.13 and FourPhonon 1.3, with our own scripts for the force constants", "known_error": "In our tests near 300 K, some in PBEsol, crystals that were too anharmonic for this method or had imaginary modes came out at 0.3 to 4 times the measured value."}, "notes": ["The crystal is taken as perfectly ordered, and any mixing of its elements on one kind of site, as in a solid solution, would usually lower the conductivity, and greatly if their masses differ widely.", "An element's sites are numbered in the order in which the structure lists them.", "Wavevectors q are in the reciprocal axes of the conventional cell.", "Our tests of these vibrations against measurement had no crystal with a partly filled 4f shell in the core.", "The values leave out spin–orbit coupling.", "The remaining notes are on the crystal's structure and ground state.", "Ho is calculated as trivalent, with its 4f electrons held in the core, so their moment and levels are left out. Its PAW file is pslibrary's, regenerated with an added f projector that was set by agreement with VASP.", "The gap in r²SCAN is usually too narrow, but the 4f levels that are left out, above all Pr's and Tb's, can really lie inside a wide gap, and make the real one narrower still.", "The ground state's values with spin–orbit coupling are our DFT code's without it, plus the changes that VASP finds in r²SCAN, since our DFT code can't add it with our PAW files that hold 4f electrons in the core."], "caution": "Some of these results are doubtful; see the notes after them.", "structure": {"cell": {"a": 5.232, "b": 7.776, "c": 8.055, "alpha": 64.27, "beta": 73.24, "gamma": 85.44}, "sites": [["Ho", "2i", 0.0775, 0.2518, 0.5177], ["Zn", "1a", 0, 0, 0], ["Te", "2i", 0.4847, 0.7255, 0.1625], ["S", "2i", 0.2408, 0.7538, 0.7483], ["O", "2i", 0.1092, 0.5913, 0.751], ["O", "2i", 0.1336, 0.77, 0.9304], ["O", "2i", 0.1785, 0.9249, 0.5865], ["O", "2i", 0.2479, 0.5593, 0.3958], ["O", "2i", 0.2487, 0.923, 0.1686], ["O", "2i", 0.2783, 0.1943, 0.7459], ["O", "2i", 0.4686, 0.2672, 0.2871]], "relaxed_in": "r²SCAN", "starting_structure": "a calculated one from the Materials Project"}, "values": {"conductivity_W_per_m_K": null}, "ground_state": {"method": "r²SCAN", "program": "our DFT code", "energy_above_hull_meV_per_atom": 0, "magnetic_order_without_4f_moments": "none"}, "notes_on_the_results": {"notes": ["The conductivity isn't settled, since at 600 K the calculated widths of its phonons are on average 8.1% of their frequencies, and we trust this perturbation theory only up to 8%. Without four-phonon scattering, whose calculated rates are unsure once they are so high, the mean width would be 4.2%. The fitted force constants give no imaginary phonon.", "The solution itself came to 1.00 W/(m K), as a mean over directions. That and the figures below may be far off, and count as no values. In our tests, crystals that were too anharmonic mostly came out at 0.4 to 0.9 times their measured conductivities, but CuI at 4 times. The force constants were fitted to the forces in 142 randomly displaced supercells, with Born charges found by perturbation theory in our DFT code with r²SCAN.", "By direction, the solution came to 1.19 W/(m K) along a, 0.89 along b and 0.85 along c, and its principal values are 0.81, 0.95 and 1.22. The lowest lies 32° from c.", "The heat capacity is 2.74 MJ/(m³ K). In displacements as large as classical thermal motion's, the cubic forces are 19% of the harmonic ones. The strongest bonds set that figure, which says little of a loosely held atom. Over all the modes, most of which carry little heat, the phonons' widths are on average 8.1% of their frequencies, and would be 4.2% without four-phonon scattering. Four-phonon collisions make 38% of the scattering of those that carry the heat.", "Half of the heat is carried by phonons below 44 cm⁻¹, and nine tenths below 368, in a spectrum that reaches 1224 and whose widest gap runs from 792 to 998. Half is carried by free paths of over 4.6 nm, in modes that hold 0.74% of the heat capacity. Half is carried by phonons that are faster than 2.3 km/s, and half by those that live longer than 2.2 ps. These medians follow whichever modes still carry the heat, so more scattering can raise them.", "By frequency, in steps of 100 cm⁻¹ from zero, the shares of the heat are 76, 8, 5, 1, 2, 1 and 2%, with 5% above 700. By branch, counted from the lowest at each wavevector, the first 6 carry 24, 32, 14, 2, 2 and 1%, and the other 57 together 24%.", "These are the 8 modes with the largest shares of the heat on this mesh of 315 wavevectors, each with its number of equivalent wavevectors, its frequency, speed and lifetime, and their joint share: branch 3 at q = (1/9, 0, 0), ×2, 34 cm⁻¹, 4.3 km/s, 5.2 ps, 3.0%; branch 2 at q = (0, 1/7, 0), ×2, 17 cm⁻¹, 2.5 km/s, 15 ps, 2.6%; branch 2 at q = (1/9, 0, 1/5), ×2, 24 cm⁻¹, 2.7 km/s, 10 ps, 2.5%; branch 1 at q = (0, 0, 1/5), ×2, 25 cm⁻¹, 2.6 km/s, 9.5 ps, 2.2%; branch 2 at q = (1/9, 1/7, 1/5), ×2, 26 cm⁻¹, 2.5 km/s, 10 ps, 2.1%; branch 2 at q = (1/9, 0, 0), ×2, 20 cm⁻¹, 2.8 km/s, 7.9 ps, 1.9%; branch 3 at q = (0, 1/7, 0), ×2, 30 cm⁻¹, 4.2 km/s, 3.5 ps, 1.7%; branch 2 at q = (1/9, −1/7, 0), ×2, 27 cm⁻¹, 2.8 km/s, 8.2 ps, 1.7%. The modes nearest Γ also stand for the longer waves that the mesh misses, so their shares, and those of the lowest frequencies, depend on the mesh. The four-phonon rates are sampled at random, so the lifetime and share of a mode that is scattered mostly that way can be far off.", "It would be 46% higher without four-phonon scattering, the same with one isotope of each element, and the same by relaxation times, which treat every collision as resisting the flow. Tunnelling between modes gives 47% of it, or 0.46 W/(m K), which is left out of the shares of the heat above. Our own correction for the longest sound waves, which phono3py's mesh samples poorly, gives 8% of the conductivity. In grains of 100 nm, whose walls scatter every phonon, it is 0.95 W/(m K), or 95% as much. That includes 0.47 W/(m K) of tunnelling, which was calculated again with the walls' scattering added to the modes' widths. Of the heat in those grains, tunnelling aside, half is carried below 46 cm⁻¹ and nine tenths below 426, and the lowest three branches carry 67%. With tunnelling, the conductivity within such a grain is 1.14 W/(m K) along a, 0.84 along b and 0.81 along c. Tunnelling isn't calculated again for the mean values without four-phonon scattering and with one isotope of each element, but is held at 0.46 W/(m K).", "By the fitted force constants, the lowest optical mode at Γ is 68 cm⁻¹, with 47% of its kinetic energy on O (24% on O1 and 18% on O7) and 36% on Ho; and the lowest mode of the waves that double the cell, at q = (0, 1/2, 0), is 28 cm⁻¹, moving the atoms mostly along a, with 33% of its kinetic energy on Ho, 31% on O, 19% on Te and 11% on S. Under 40 cm⁻¹ the fit can be off by tens of cm⁻¹, and can hide a weak instability. A mode can be low because its atoms are heavy, so these shares needn't show which atom is held most loosely.", "At 600 K its phonons are strongly damped. Heat then also shifts their frequencies, which is left out, and can change the value by a third or more. The 4f levels of Ho, which scatter phonons and hold heat in a real crystal, are left out.", "A separate calculation of its harmonic spectrum, by frozen waves, found no imaginary mode at its own wavevectors."]}, "run_times": {"this_property": ["Drawing of randomly displaced supercells: 3 s on 4 vCPUs (AMD EPYC).", "Our DFT code, r²SCAN single point, 130 runs: from 8 s (105 atoms, 2 k-points) to 29 s (105 atoms, 2×2×2 k-mesh) on 16 vCPUs, summing to 31 min.", "Our DFT code, r²SCAN single point, 16 runs: from 18 s (63 atoms, 3 k-points) to 26 s (84 atoms, 2 k-points) on 4 vCPUs (AMD EPYC), summing to 5.8 min.", "Our DFT code, r²SCAN DFPT permittivity and Born charges with their ground state (21 atoms, 45 k-points): 2.2 min on 16 vCPUs (AMD EPYC).", "phono3py and FourPhonon, phonon Boltzmann transport with three-phonon scattering and randomly sampled four-phonon processes, after a fit of force constants to given forces (21 atoms, 315 three-phonon q-points): 16 min on 16 vCPUs (AMD EPYC).", "Together these used 13 vCPU-hours."]}}